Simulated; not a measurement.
{"series": "Li in conducting carbides, on a metal's site", "what_changes": "the host", "about": "These values are gathered from the members' own records, and the series may have further members that aren't given here. A pair of members is compared in the methods that have both. The methods disagree on it if two put it in opposite orders, each by more than any stated margin, and it's otherwise too close to tell if one is within that margin. Signs are counted likewise. A percentage is null where the mean size is within the margin. Agreement between methods doesn't show that they're right.", "quantities": [{"quantity": "the solution energy from the guest's element, with the replaced atom going to its own pure element, in eV", "methods_and_checks": ["Calculated in the DFT code at 0 K, at r²SCAN's structures, which began from a learned potential's search. The other methods are single points. These solution energies haven't been checked against measurements."], "members": [{"member": "TiC (Ti site)", "r²SCAN": 6.02, "PBEsol": 5.89, "RPBE": 5.37, "optB86b-vdW": 5.99}, {"member": "Ti₂AlC (Al site)", "note": "Its own record lists a doubt.", "r²SCAN": 1.77, "PBEsol": 1.82, "RPBE": 1.68, "optB86b-vdW": 1.82}, {"member": "Ti₂AlC (Ti site)", "r²SCAN": 3.0, "PBEsol": 3.1, "RPBE": 2.82, "optB86b-vdW": 2.94}, {"member": "Ti₃SiC₂ (Ti site)", "r²SCAN": 3.05, "PBEsol": 3.24, "RPBE": 2.87, "optB86b-vdW": 3.03}, {"member": "V₂AlC (Al site)", "r²SCAN": 1.39, "PBEsol": 1.33, "RPBE": 1.21, "optB86b-vdW": 1.31}, {"member": "V₂AlC (V site)", "r²SCAN": 1.91, "PBEsol": 2.06, "RPBE": 1.84, "optB86b-vdW": 1.91}, {"member": "ZrC (Zr site)", "r²SCAN": 6.3, "PBEsol": 6.31, "RPBE": 5.84, "optB86b-vdW": 6.13}, {"member": "NbC (Nb site)", "note": "Its own record lists a doubt.", "r²SCAN": 1.97, "PBEsol": 2.36, "RPBE": 1.98, "optB86b-vdW": 2.14}, {"member": "Mo₂C (Mo site)", "r²SCAN": 0.6, "PBEsol": 0.91, "RPBE": 0.7, "optB86b-vdW": 0.8}, {"member": "hexagonal MoC (Mo site)", "r²SCAN": 3.76, "PBEsol": 3.95, "RPBE": 3.56, "optB86b-vdW": 3.78}, {"member": "HfC (Hf site)", "r²SCAN": 6.3, "PBEsol": 6.33, "RPBE": 5.83, "optB86b-vdW": 6.11}, {"member": "TaC (Ta site)", "note": "Its own record lists a doubt.", "r²SCAN": 1.27, "PBEsol": 1.83, "RPBE": 1.37, "optB86b-vdW": 1.57}, {"member": "Ta₂AlC (Al site)", "r²SCAN": 1.19, "PBEsol": 1.21, "RPBE": 1.08, "optB86b-vdW": 1.18}, {"member": "Ta₂AlC (Ta site)", "r²SCAN": 1.45, "PBEsol": 1.65, "RPBE": 1.37, "optB86b-vdW": 1.49}, {"member": "Ta₂C (Ta site)", "r²SCAN": 2.92, "PBEsol": 3.12, "RPBE": 2.84, "optB86b-vdW": 2.98}, {"member": "WC (W site)", "r²SCAN": 4.27, "PBEsol": 4.43, "RPBE": 4.04, "optB86b-vdW": 4.24}, {"member": "W₂C (W site)", "r²SCAN": -0.26, "PBEsol": 0.1, "RPBE": -0.13, "optB86b-vdW": -0.02}], "agreement": {"margin": 0.05, "all methods": {"on_each_member's_sign": {"agree": 16, "disagree": 1}, "on_each_pair's_order": {"agree": 129, "disagree": 2, "too_close_to_tell": 5}}, "PBEsol against r²SCAN": {"on_each_member's_sign": {"agree": 16, "disagree": 1}, "on_each_pair's_order": {"agree": 130, "disagree": 2, "too_close_to_tell": 4}, "mean_difference": 0.161, "mean_absolute_difference_as_percent_of_the_mean_size": 6.6, "mean_absolute_difference_in_changes_between_members_as_percent_of_their_mean_size": 8.8}, "RPBE against r²SCAN": {"on_each_member's_sign": {"agree": 17, "disagree": 0}, "on_each_pair's_order": {"agree": 130, "disagree": 1, "too_close_to_tell": 5}, "mean_difference": -0.155, "mean_absolute_difference_as_percent_of_the_mean_size": 7.0, "mean_absolute_difference_in_changes_between_members_as_percent_of_their_mean_size": 10.3}, "optB86b-vdW against r²SCAN": {"on_each_member's_sign": {"agree": 16, "disagree": 0, "too_close_to_tell": 1}, "on_each_pair's_order": {"agree": 130, "disagree": 2, "too_close_to_tell": 4}, "mean_difference": 0.0288, "mean_absolute_difference_as_percent_of_the_mean_size": 3.5, "mean_absolute_difference_in_changes_between_members_as_percent_of_their_mean_size": 6.7}}}, {"quantity": "the migration barrier of the guest and a vacancy as a pair, along the easiest direction, in eV", "methods_and_checks": ["Calculated in the DFT code at 0 K, at r²SCAN's structures, which began from a learned potential's search. The other methods are single points. In compounds, activation energies were on average 51% off the measured ones, and 9 of 10 were too high. That misses our mark for the values."], "members": [{"member": "TiC (Ti site)", "note": "Its own record lists a doubt.", "r²SCAN": 5.24, "PBEsol": 5.45, "RPBE": 4.79, "optB86b-vdW": 5.17}, {"member": "Ti₂AlC (Al site)", "note": "Its own record lists a doubt.", "r²SCAN": 0.79, "PBEsol": 0.82, "RPBE": 0.75, "optB86b-vdW": 0.75}, {"member": "V₂AlC (Al site)", "r²SCAN": 0.89, "PBEsol": 0.84, "RPBE": 0.79, "optB86b-vdW": 0.81}, {"member": "ZrC (Zr site)", "note": "Its own record lists a doubt.", "r²SCAN": 4.78, "PBEsol": 5.53, "RPBE": 4.67, "optB86b-vdW": 4.9}, {"member": "NbC (Nb site)", "note": "Its own record lists a doubt.", "r²SCAN": 4.27, "PBEsol": 4.58, "RPBE": 4.19, "optB86b-vdW": 4.43}, {"member": "Mo₂C (Mo site)", "PBEsol": 3.04, "RPBE": 2.85, "optB86b-vdW": 2.91}, {"member": "hexagonal MoC (Mo site)", "r²SCAN": 2.35, "PBEsol": 2.71}, {"member": "HfC (Hf site)", "note": "Its own record lists a doubt.", "r²SCAN": 4.71, "PBEsol": 5.24, "RPBE": 4.72, "optB86b-vdW": 4.78}, {"member": "TaC (Ta site)", "note": "Its own record lists a doubt.", "r²SCAN": 4.67, "PBEsol": 4.9, "RPBE": 4.53, "optB86b-vdW": 4.74}, {"member": "Ta₂AlC (Al site)", "r²SCAN": 0.85, "PBEsol": 0.82, "RPBE": 0.79, "optB86b-vdW": 0.81}, {"member": "Ta₂C (Ta site)", "r²SCAN": 3.69, "PBEsol": 3.65, "RPBE": 3.56, "optB86b-vdW": 3.46}, {"member": "WC (W site)", "r²SCAN": 2.86, "PBEsol": 3.07, "RPBE": 2.83, "optB86b-vdW": 2.98}, {"member": "W₂C (W site)", "r²SCAN": 3.21, "PBEsol": 3.18, "RPBE": 3.15, "optB86b-vdW": 3.07}]}, {"quantity": "the activation energy at a fixed concentration of vacancies, in eV", "methods_and_checks": ["Calculated in the DFT code at 0 K, at r²SCAN's structures, which began from a learned potential's search. The other methods are single points. In compounds, activation energies were on average 51% off the measured ones, and 9 of 10 were too high. That misses our mark for the values."], "members": [{"member": "TiC (Ti site)", "note": "Its own record lists a doubt.", "r²SCAN": 3.41, "PBEsol": 3.78, "RPBE": 3.34, "optB86b-vdW": 3.28}, {"member": "Ti₂AlC (Al site)", "note": "Its own record lists a doubt.", "r²SCAN": 0.8, "PBEsol": 0.79, "RPBE": 0.76, "optB86b-vdW": 0.76}, {"member": "V₂AlC (Al site)", "r²SCAN": 1.01, "PBEsol": 0.96, "RPBE": 0.89, "optB86b-vdW": 0.93}, {"member": "ZrC (Zr site)", "note": "Its own record lists a doubt.", "r²SCAN": 2.08, "RPBE": 2.18}, {"member": "NbC (Nb site)", "note": "Its own record lists a doubt.", "r²SCAN": 4.49, "PBEsol": 4.84, "RPBE": 4.44, "optB86b-vdW": 4.69}, {"member": "Mo₂C (Mo site)", "r²SCAN": 2.61, "PBEsol": 2.7, "RPBE": 2.53, "optB86b-vdW": 2.59}, {"member": "hexagonal MoC (Mo site)", "r²SCAN": 1.93, "PBEsol": 2.24, "RPBE": 1.97, "optB86b-vdW": 2.14}, {"member": "HfC (Hf site)", "note": "Its own record lists a doubt.", "r²SCAN": 2.35}, {"member": "TaC (Ta site)", "note": "Its own record lists a doubt.", "r²SCAN": 4.89, "PBEsol": 5.1, "RPBE": 4.75, "optB86b-vdW": 4.94}, {"member": "Ta₂AlC (Al site)", "r²SCAN": 1.01, "PBEsol": 0.95, "RPBE": 0.92, "optB86b-vdW": 0.96}, {"member": "Ta₂C (Ta site)", "r²SCAN": 2.65, "PBEsol": 2.58, "RPBE": 2.52, "optB86b-vdW": 2.46}, {"member": "WC (W site)", "r²SCAN": 2.32, "PBEsol": 2.55, "RPBE": 2.31}, {"member": "W₂C (W site)", "r²SCAN": 3.02, "PBEsol": 3.0, "RPBE": 2.99, "optB86b-vdW": 2.9}]}, {"quantity": "the binding energy of the lowest pair of the guest and a vacancy, positive where they attract, in eV", "methods_and_checks": ["Calculated in the DFT code at 0 K, at r²SCAN's structures, which began from a learned potential's search. The other methods are single points. In compounds, activation energies were on average 51% off the measured ones, and 9 of 10 were too high. That misses our mark for the values."], "members": [{"member": "TiC (Ti site)", "note": "Its own record lists a doubt.", "r²SCAN": 1.83, "PBEsol": 1.67, "RPBE": 1.45, "optB86b-vdW": 1.89}, {"member": "Ti₂AlC (Al site)", "note": "Its own record lists a doubt.", "r²SCAN": -0.01, "PBEsol": 0.03, "RPBE": -0.01, "optB86b-vdW": -0.01}, {"member": "V₂AlC (Al site)", "r²SCAN": -0.12, "PBEsol": -0.11, "RPBE": -0.11, "optB86b-vdW": -0.11}, {"member": "ZrC (Zr site)", "note": "Its own record lists a doubt.", "RPBE": 2.49}, {"member": "NbC (Nb site)", "note": "Its own record lists a doubt.", "r²SCAN": -0.22, "PBEsol": -0.26, "RPBE": -0.25, "optB86b-vdW": -0.26}, {"member": "Mo₂C (Mo site)", "r²SCAN": 0.35, "PBEsol": 0.34, "RPBE": 0.32, "optB86b-vdW": 0.32}, {"member": "hexagonal MoC (Mo site)", "r²SCAN": 0.42, "PBEsol": 0.46, "RPBE": 0.48, "optB86b-vdW": 0.42}, {"member": "HfC (Hf site)", "note": "Its own record lists a doubt.", "r²SCAN": 2.37}, {"member": "TaC (Ta site)", "note": "Its own record lists a doubt.", "r²SCAN": -0.21, "PBEsol": -0.2, "RPBE": -0.22, "optB86b-vdW": -0.21}, {"member": "Ta₂AlC (Al site)", "r²SCAN": -0.16, "PBEsol": -0.13, "RPBE": -0.13, "optB86b-vdW": -0.14}, {"member": "Ta₂C (Ta site)", "r²SCAN": 1.03, "PBEsol": 1.07, "RPBE": 1.04, "optB86b-vdW": 1.0}, {"member": "WC (W site)", "r²SCAN": 0.54, "PBEsol": 0.51, "RPBE": 0.52, "optB86b-vdW": 0.52}, {"member": "W₂C (W site)", "r²SCAN": 0.19, "PBEsol": 0.18, "RPBE": 0.16, "optB86b-vdW": 0.16}]}]}